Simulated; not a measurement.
{"formula": "Ca2Cr2N3", "space_group": "C2/m", "property": "magnetocrystalline anisotropy and orbital moments", "method": {"name": "r²SCAN with spin–orbit coupling, in the projected form, by second variation, summed by tetrahedra", "program": "dft", "known_error": "On 20 ferromagnetic metals in our tests, given their measured structures and orders, it had the measured easy direction for 16 and the anisotropy constant within a factor of two for 10, but another order can reverse its sign. r²SCAN has no unique form for spins that can tilt. On 60 random magnets with small cells, in the DFT code but with smearing, older PAW data and coarser k-meshes, the spin–orbit part in its multicollinear form, which we trust less, differed from the projected form's by a median of 21%, and had the other sign for 6. In the projected form, second variation came within 10% of self-consistent runs for 56 of the 58 of those that had both."}, "notes": ["In the calculated order, spins are opposed in all of the Cr–Cr pairs at 2.68 Å and in none at 3.27 Å. The real crystal's pattern can be another.", "The anisotropy is for 0 K, and includes the dipolar energy. We haven't tested the orbital moments against measurements.", "An element's sites are numbered as they come in the structure.", "The remaining notes are on the crystal's structure and ground state.", "r²SCAN can give a metal moments that are too large, or that the real one lacks, and can choose the wrong order.", "r²SCAN puts the magnetic metals Cr, Fe and Co too low in energy beside many of their compounds, so this crystal's energy above the hull may be too high."], "caution": "The crystal's structure or ground state is in some doubt; see the notes after the results.", "structure": {"cell": {"a": 10.662, "b": 3.272, "c": 5.502, "beta": 104.74}, "sites": [["Ca", "4i", 0.3847, 0, 0.6683], ["Cr", "4i", 0.1515, 0, 0.8939], ["N", "2a", 0, 0, 0], ["N", "4i", 0.278, 0, 0.2308]], "relaxed_in": "r²SCAN", "starting_structure": "a calculated one from the Alexandria database"}, "values": {"anisotropy_constant_MJ_per_m3": 0.1, "anisotropy_energy_meV_per_magnetic_atom": 0.029, "easy_axis": "b", "hard_axis": "[0.59 0 1]", "direction_is_clear_of_the_k_point_error": true, "orbital_moments_μB": {"spins along b": {"Cr": -0.015}, "spins along [−0.41 0 1]": {"Cr": -0.015}}}, "ground_state": {"method": "r²SCAN", "program": "dft", "energy_above_hull_meV_per_atom": 102, "magnetic_order": "antiferromagnetic"}, "notes_on_the_results": {"notes": ["Spin–orbit coupling is added to the collinear state by second variation. In r²SCAN the spin moments within atomic spheres are Cr ±1.87, N1 ±0.20, N2 ±0.03 μB.", "The easiest direction is b. Spins along [−0.41 0 1] cost 0.0289 meV per magnetic atom more, and along [0.59 0 1], the hardest, 0.1238. The barrier between the first two is K = 0.100 MJ/m³, to within about 0.011 from the k-points and how they are summed.", "In meV per magnetic atom, the energy along [−0.41 0 1] less that along b is made of +0.0192 from spin–orbit coupling in second variation with smearing, +0.0003 from removing the smearing and +0.0095 from the dipolar fields between the atoms (without a sample's shape). Half the change in each element's spin–orbit energy is Ca −0.0010, Cr +0.0235, N −0.0032. That splits what two elements cause together equally between them, and would add up to the first part if second order were exact.", "Orbital moments are means over a site's atoms, projected on orthogonalised (Löwdin) atomic orbitals, in second variation, and positive where parallel to the atom's spin.", "The dipolar part is summed over the spin density of the run without spin–orbit coupling. It leaves out each atom's field on itself, taking an atom to be all the points that lie nearest to it. With touching spheres as the atoms, it would be +0.0135 meV per magnetic atom, in place of +0.0095.", "In its projected form, r²SCAN sees the spin density only along the direction that is being tested, so a tilt of the spins away from that direction has no exchange field.", "The finest k-mesh has 1,920 points. The directions' energies are summed on it by tetrahedra, which have no smearing but converge more slowly with the k-mesh. The density, the spin and orbital moments and the elements' shares have a Gaussian smearing of 0.1 eV. The PAW data and the cutoff, of 561 eV, are the defaults of the DFT code.", "The remaining notes are on the crystal's structure and ground state.", "Without a U, r²SCAN may turn an insulating nitride with moments into a metal: in our tests HSE06 opened a gap of over 0.3 eV in 12 of 40 such metals."]}, "run_times": {"this_property": ["r²SCAN single point (14 atoms, 240 k-points, spin-polarised): 16 s on 8 vCPUs (Intel Xeon).", "NumPy and SciPy, dipolar sum over the spin density: 4 s on 8 vCPUs (Intel Xeon).", "r²SCAN single point with force-theorem magnetic anisotropy, continued from the converged state (14 atoms, 240 k-points, 1,920-point k-mesh for the non-self-consistent bands, spin-polarised): 4.5 min on 8 vCPUs (Intel Xeon).", "Together these used 38 vCPU-minutes."]}}